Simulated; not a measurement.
{"formula": "CaAl2GeO6", "space_group": "C2/c", "property": "relaxed structure and formation energy", "method": {"name": "r²SCAN", "program": "dft", "known_error": "On oxides and halides in our tests, it missed measured formation enthalpies by 0.07 eV per atom and volumes by 1% on average. Its competing phases and elements may have used any of our builds. Put on one zero, their energies agreed within 0.13 meV per atom in nine of ten, but about one magnetic run in fifty ended in another state."}, "notes": ["A learned potential took the relaxation's first steps, and DFT finished it. No distortion of lower symmetry was looked for, except any that an order of spins or orbitals brings, so the crystal may be unstable against one.", "The hull is built from a list of measured and predicted phases of these elements, in the same method. Most of those were relaxed by a learned potential and then loosely by DFT, which in a few left the potential's cell as it was.", "A label such as O1 counts that element's sites, in the structure's order.", "The formation energy is relative to fcc Ca, fcc Al, diamond Ge and O₂ molecules.", "Our list of phases has no other structure of this formula, so none was compared.", "The gap in r²SCAN is typically 20 to 30% too narrow, by our tests."], "values": {"formation_energy_eV_per_atom": -2.873, "energy_above_hull_meV_per_atom": 84, "cohesive_energy_eV_per_atom": 5.89, "band_gap_eV": 4.12, "gap_is_direct": true, "least_direct_gap_eV": 4.12, "density_g_per_cm3": 3.57, "volume_Å3_per_atom": 12.23, "magnetic_order": "none", "dimensions_of_bonding": 3, "is_polar": false, "nearest_neighbours_Å": {"Ge–O": 1.74, "Al–O": 1.79, "Ca–O": 2.35}, "neighbours": {"Ca": "8 O (6 at 2.35 to 2.44 and 2 at 3.02 Å)", "Al": "5 O at 1.79 to 1.97 Å [AlO₅ trigonal bipyramid]", "Ge": "4 O (2 at 1.74 and 2 at 1.77 Å) [GeO₄, with angles of 98, 100, 114 and 128°]", "O1": "1 Ge at 1.74 Å, 1 Al at 1.82 Å (Ge–O–Al 136°) and 1 Ca at 2.44 Å", "O2": "3 Al (1 at 1.79, 1 at 1.80 and 1 at 1.97 Å) and 1 Ca at 3.02 Å", "O3": "1 Ge at 1.77 Å, 1 Al at 1.86 Å (Ge–O–Al 130°) and 2 Ca at 2.35 and 2.43 Å"}, "shortest_distances_of_other_pairs_Å": {"Al–Al": 2.76, "Ca–Ge": 3.09, "Al–Ge": 3.28, "Ca–Al": 3.55, "Ca–Ca": 3.69}, "lowest_mixture_of_other_formulas": [{"formula": "Ca3Al2Ge3O12", "space_group": "Ia-3d", "share_of_atoms": 0.667, "formation_energy_eV_per_atom": -2.782, "structure_is_from": "the Materials Project"}, {"formula": "Al2O3", "space_group": "R-3c", "share_of_atoms": 0.333, "formation_energy_eV_per_atom": -3.308, "structure_is_from": "the Materials Project"}], "energy_above_that_mixture_meV_per_atom": 84}, "structure": {"cell": {"a": 8.641, "b": 10.691, "c": 5.872, "beta": 115.61}, "sites": [["Ca", "4e", 0, 0.1047, 0.25], ["Al", "8f", 0.1291, 0.4246, 0.1658], ["Ge", "4e", 0, 0.8055, 0.25], ["O", "8f", 0.0959, 0.2655, 0.0454], ["O", "8f", 0.1204, 0.4479, 0.4639], ["O", "8f", 0.1333, 0.0856, 0.6925]], "relaxed_in": "r²SCAN", "before_relaxation": {"source": "a calculated one from the Alexandria database", "space_group": "C2/c", "cell": {"a": 8.738, "b": 10.817, "c": 5.925, "beta": 115.45}, "sites": [["Ca", "4e", 0, 0.1042, 0.25], ["Al", "8f", 0.129, 0.4246, 0.1652], ["Ge", "4e", 0, 0.8049, 0.25], ["O", "8f", 0.0949, 0.2655, 0.0463], ["O", "8f", 0.1202, 0.4488, 0.4628], ["O", "8f", 0.1335, 0.0859, 0.6924]]}}, "notes_on_the_results": {"notes": ["Through its 8 O, Ca shares edges with 2 Ca, 4 Al and 3 Ge, and corners with 4 Al. Through its 5 O, Al shares edges with 2 Ca and 2 Al, and corners with 2 Ca, 2 Al (Al–O–Al 138°) and 2 Ge. Through its 4 O, Ge shares edges with 3 Ca, and corners with 4 Al.", "No moments survive from a start with parallel spins.", "The band gap is direct, at Γ."]}, "run_times": {"relaxation_and_ground_state": ["The learned potential PET-MAD, first guess at the structure, which DFT may not use (20 atoms): 24 s on 4 vCPUs (AMD EPYC).", "r²SCAN single point (20 atoms, 36 k-points, spin-polarised): 15 s on 4 vCPUs (AMD EPYC).", "r²SCAN single point (20 atoms, 175 k-points): 9 s on 16 vCPUs (AMD EPYC).", "r²SCAN relaxation (20 atoms, 36 k-points, 5 steps): 10 s on 16 vCPUs (AMD EPYC).", "r²SCAN single point with band energies (20 atoms, 36 k-points, bands at 92 k-points): 12 s on 16 vCPUs (AMD EPYC).", "r²SCAN single point with band energies (20 atoms, 36 k-points, bands at 13 k-points): 13 s on 4 vCPUs (AMD EPYC).", "Together these used 12 vCPU-minutes."]}}